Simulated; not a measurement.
{"formula": "Tl2ZnI4", "space_group": "P2_1", "property": "dielectric response", "method": {"name": "r²SCAN perturbation theory for the field, and r²SCAN+rVV10 finite displacements for the vibrations, at 0 K", "program": "dft", "known_error": "In our tests against measurements, in r²SCAN, electronic permittivities of main-group and closed-shell compounds were typically 4% too high (65 crystals), and static ones under 20 were 4% off (85, mostly measured at room temperature)."}, "notes": ["The indices and the reflectance, at normal incidence, hold well below the gap and above the vibrations, and the polarisability is by Clausius and Mossotti's relation. A single permittivity is a mean over directions, and the single index and the reflectance follow from the mean electronic permittivity. The principal indices are listed lowest first, and the birefringence is their spread.", "Tensors have x along a and y in the plane of a and b, and a Born tensor is that of the atom at its site's listed position, with a row for each direction of the field. An element's sites are numbered in the structure's order.", "The listed frequencies are harmonic, at Γ and transverse, with each degenerate set given once. Stability away from Γ wasn't calculated.", "The static permittivity is for a cell that keeps its shape, so it leaves out any part from a piezoelectric strain.", "The values leave out spin–orbit coupling.", "The remaining notes are on the crystal's structure and ground state.", "Without spin–orbit coupling, the gap in r²SCAN+rVV10 of a halide of Tl or Pb is typically about 10% too narrow.", "With spin–orbit coupling a gap in r²SCAN+rVV10 is usually too narrow, so it needn't be nearer the real one than the gap without."], "values": {"static_permittivity": 12.2, "electronic_permittivity": 4.96, "ionic_permittivity": 7.21, "refractive_index": 2.23, "principal_refractive_indices": [2.199, 2.224, 2.255], "birefringence": 0.055, "reflectance_below_the_gap": 0.144, "electronic_polarisability_Å3_per_formula_unit": 36.8, "static_permittivity_tensor": [[11.1, 0, -0.1], [0, 12.8, 0], [-0.1, 0, 12.5]], "electronic_permittivity_tensor": [[4.95, 0, -0.02], [0, 4.84, 0], [-0.02, 0, 5.08]], "born_charges_e": [{"site": "Tl1", "mean": 1.97, "tensor": [[2.08, -0.09, -0.14], [0.1, 1.81, 0.04], [-0.02, 0.05, 2.03]]}, {"site": "Tl2", "mean": 2.06, "tensor": [[1.85, -0.11, 0.03], [0.04, 2.03, -0.03], [-0.1, -0.12, 2.31]]}, {"site": "Zn", "mean": 2.01, "tensor": [[2.1, 0.22, 0.03], [0.11, 1.87, 0.07], [0.06, 0.08, 2.05]]}, {"site": "I1", "mean": -1.55, "tensor": [[-1.3, 0.17, 0], [0.25, -1.84, 0.06], [-0.02, 0.08, -1.49]]}, {"site": "I2", "mean": -1.58, "tensor": [[-1.49, 0.26, 0.04], [0.28, -1.74, 0.07], [0.05, 0.04, -1.5]]}, {"site": "I3", "mean": -1.45, "tensor": [[-1.42, 0.31, -0.32], [0.28, -1.05, -0.06], [-0.25, -0.09, -1.89]]}, {"site": "I4", "mean": -1.46, "tensor": [[-1.81, 0.25, 0.36], [0.24, -1.08, 0.19], [0.28, 0.25, -1.5]]}], "infrared_active_frequencies_cm-1": [23, 25, 28, 31, 31, 33, 34, 34, 37, 40, 41, 42, 45, 48, 49, 49, 52, 53, 54, 55, 58, 58, 61, 65, 65, 67, 68, 74, 80, 82, 87, 127, 127, 165, 166, 176, 176, 180, 182], "permittivity_that_each_adds": [0.0, 0.01, 0.94, 0.17, 0.08, 0.07, 0.04, 0.33, 0.04, 0.01, 0.06, 0.31, 1.31, 0.69, 0.01, 0.36, 0.01, 0.0, 0.34, 0.42, 0.06, 0.26, 0.16, 0.0, 0.02, 0.38, 0.28, 0.14, 0.01, 0.01, 0.15, 0.03, 0.0, 0.13, 0.03, 0.0, 0.19, 0.03, 0.13], "other_optical_frequencies_cm-1": [], "highest_polar_longitudinal_frequency_cm-1": 190}, "structure": {"cell": {"a": 7.706, "b": 8.009, "c": 9.214, "beta": 107.61}, "sites": [["Tl", "2a", 0.2321, 0, 0.0566], ["Tl", "2a", 0.2506, 0.9899, 0.5647], ["Zn", "2a", 0.2159, 0.5452, 0.8005], ["I", "2a", 0.0243, 0.2712, 0.7487], ["I", "2a", 0.0345, 0.2799, 0.2679], ["I", "2a", 0.4044, 0.576, 0.0864], ["I", "2a", 0.4123, 0.5689, 0.615]], "relaxed_in": "r²SCAN+rVV10", "starting_structure": "a measured one from the Crystallography Open Database"}, "ground_state": {"method": "r²SCAN+rVV10", "program": "dft", "energy_above_hull_meV_per_atom": 1, "magnetic_order": "none"}, "notes_on_the_results": {"notes": ["Of the 7.21 that the ions add to the mean permittivity, 1.31 comes from the vibration at 45 cm⁻¹ (kinetic energy 52% Tl and 46% I), 0.94 from that at 28 cm⁻¹ (51% Tl and 47% I) and 0.69 from that at 48 cm⁻¹ (63% Tl and 30% I). The polar vibrations' mean frequency, weighted by what each adds and taken over inverse squares, is 44 cm⁻¹.", "The lowest optical vibration's kinetic energy is 63% Tl and 33% I, and the highest one's 68% Zn and 31% I."]}, "run_times": {"this_property": ["r²SCAN+rVV10 finite-difference Γ-point phonons with their ground state (14 atoms, 3×3×3 k-mesh): 3.5 min on 16 vCPUs (AMD EPYC).", "r²SCAN DFPT permittivity and Born charges with their ground state (14 atoms, 3×3×3 k-mesh, further k-points of its own for the field's response): 42 s on 16 vCPUs (AMD EPYC).", "Together these used 67 vCPU-minutes."]}}